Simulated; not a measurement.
{"formula": "Mg3TeO6", "space_group": "P2_1/c", "property": "orbital make-up of the electronic states", "method": {"name": "r²SCAN, with Löwdin's projections of the states", "program": "our DFT code", "known_error": "In our tests on 61 crystals, our DFT code and VASP agreed within 0.05 eV on a centre and 1 point on a share nine times in ten, but another choice of orbitals often changes a share by 10 to 60% of itself, and typically moves a centre by 0.1 eV, or by 0.3 for an early metal's d and 0.7 for a metal's p."}, "notes": ["Our DFT code projects the states on free atoms' orbitals, made orthogonal by Löwdin's method, and our own script averages over energy, so counts and shares are approximate.", "A shell's centre is the mean energy of the middle 80% of its filled states, over all its element's atoms, and its marks are the means around their 10% and 90% points. Its count includes its share of the bonds, so a formally empty shell has one too.", "What a shell has below the lowest energy that is counted, as in the 2s bands of N, O and F, is left out, so its count can be short.", "Energies are from the valence-band top, and states are counted down to −12 eV, or −17 for Te 5s. A shell may have gaps between its marks, so its centre is a mean and needn't be a level. Weight in a distant band can pull a mark far out, and the centre too.", "The shares of the highest filled and the lowest empty state are means over any states that are degenerate with them. Those within 0.3 eV can differ, since a flatter band nearby can outweigh that state.", "These states are calculated without spin–orbit coupling, which would split Te 5p.", "The remaining notes are on the crystal's structure and ground state.", "The gap in r²SCAN is typically 20 to 30% too narrow, by our tests."], "caution": "Some of these results are doubtful; see the notes after them.", "structure": {"cell": {"a": 5.126, "b": 5.285, "c": 9.14, "beta": 123.32}, "sites": [["Mg", "2a", 0, 0, 0], ["Mg", "4e", 0.2193, 0.0486, 0.7295], ["Te", "2d", 0.5, 0, 0.5], ["O", "4e", 0.1376, 0.1789, 0.4511], ["O", "4e", 0.2374, 0.7037, 0.4102], ["O", "4e", 0.4008, 0.0849, 0.2689]], "relaxed_in": "r²SCAN", "starting_structure": "a calculated one from the Open Quantum Materials Database"}, "values": {"filled_shells": {"Te 5s": {"electrons_per_atom": 0.6, "centre_eV": -8.92, "lower_mark_eV": -9.2, "upper_mark_eV": -8.7}, "Te 5p": {"electrons_per_atom": 1.2, "centre_eV": -5.07, "lower_mark_eV": -5.5, "upper_mark_eV": -3.7}, "O 2p": {"electrons_per_atom": 5.3, "centre_eV": -2.05, "lower_mark_eV": -5.1, "upper_mark_eV": -0.3}}, "shares_within_0.3_eV_of_the_valence_band_top_percent": {"O 2p": 98, "the rest": 2}, "shares_within_0.3_eV_of_the_conduction_band_bottom_percent": {"O 2p": 29, "Te 5s": 22, "the rest": 49}, "shares_of_the_highest_filled_state_percent": {"O 2p": 98, "the rest": 1}, "shares_of_the_lowest_empty_state_percent": {"O 2p": 24, "Te 5s": 21, "the rest": 55}}, "ground_state": {"method": "r²SCAN", "program": "our DFT code", "energy_above_hull_meV_per_atom": 49, "magnetic_order": "none"}, "notes_on_the_results": {"notes": ["The rest of the states lies in shells that aren't named, such as most elements' outer s, or in no orbital, as between the atoms. At the conduction-band bottom it is so large that the named shells are a poor description. Most metals' empty p shells aren't projected on, so their neighbours' counts and shares take in part of that weight.", "The remaining notes are on the crystal's structure and ground state.", "The crystal lies 49 meV per atom above another structure of this formula, one from the Materials Project in space group R-3."]}, "run_times": {"this_property": ["Our DFT code, r²SCAN single point with density of states (20 atoms, 100 k-points, 968-point k-mesh for the density of states): 31 s on 16 vCPUs (AMD EPYC)."]}}